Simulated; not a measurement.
{"formula": "PbS", "space_group": "Fm-3m", "property": "the gap and the moments in a hybrid functional", "method": {"name": "a hybrid functional, starting from the crystal as relaxed in r²SCAN+rVV10", "program": "dft", "settings": {"hybrid": "r2SCANh"}, "run_in": "r²SCANh", "as_run": ["The DFT code calculated the crystal as relaxed in r²SCAN+rVV10, with no atom moved, in r²SCANh, which has 10% exact exchange at every range, with the rest of exchange and correlation from r²SCAN."], "in_general": "Bands and any moments are made self-consistent in the hybrid from the ground state's magnetic order, with atoms held and without spin–orbit coupling. The less a crystal screens, the more exact exchange it needs. In our tests against 125 nonmagnetic solids' measured gaps, HSE06 was mostly nearer where PBE0 gave under 5 eV, which averaged 0.5 too wide. PBE0 was nearer above. Beyond 6.5 eV both fell short. The DFT code gives the levels and the moments, and our own scripts find the band edges among them.", "caveats": ["Spin–orbit coupling, which is left out, may narrow or close this gap. In our tests on 186 insulators with lead, pooled over methods from PBE and r²SCAN to hybrids and G₀W₀, it took 0.3 eV off the gap in the median, and up to 1.4."]}, "notes": ["The DFT code calculated the crystal as relaxed in r²SCAN+rVV10, with no atom moved, in r²SCANh, which has 10% exact exchange at every range, with the rest of exchange and correlation from r²SCAN."], "structure": {"cell": {"a": 5.941}, "sites": [["Pb", "4a", 0, 0, 0], ["S", "4b", 0.5, 0.5, 0.5]], "relaxed_in": "r²SCAN+rVV10", "starting_structure": "a measured one from the Crystallography Open Database"}, "values": {"band_gap_by_r²SCANh_in_eV": 0.96}, "notes_on_the_results": {"notes": ["Band gap (r²SCANh): 0.96 eV, direct, at L. Spin–orbit coupling, which is left out, may narrow or close this gap. In our tests on 186 insulators with lead, pooled over methods from PBE and r²SCAN to hybrids and G₀W₀, it took 0.3 eV off the gap in the median, and up to 1.4. r²SCAN+rVV10's own gap is 0.59 eV, and direct."]}, "run_times": {"this_calculation": ["r²SCANh single point (2 atoms, 7×7×7 k-mesh): 5 s on 16 vCPUs (Intel Xeon).", "r²SCANh single point with band energies (2 atoms, 7×7×7 k-mesh, bands at 1 k-point): 7 s on 16 vCPUs (Intel Xeon).", "Together these used 3.2 vCPU-minutes."]}}